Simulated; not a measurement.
{"formula": "YIrPO", "space_group": "P4/nmm", "property": "Mössbauer parameters", "of": {"nucleus": "193Ir"}, "method": {"name": "r²SCAN", "program": "dft", "known_error": "These runs use's own PAW data, which differ from the ground state's."}, "notes": ["Spin–orbit coupling is left out, which can move the gradients at and beside Ir. In our tests it moved some heavy elements' by next to nothing, and Bi's in Bi₂Se₃ by over half."], "values": {"sites": {"Ir": {"isomer_shift_mm_per_s": -0.4, "quadrupole_splitting_mm_per_s": 0.6, "Vzz_1e21_V_per_m2": 3.9, "asymmetry": 0, "Vzz_axis": "along c"}}}, "structure": {"origin_choice": 2, "cell": {"a": 3.934, "c": 8.063}, "sites": [["Y", "2c", 0.25, 0.25, 0.3661], ["Ir", "2a", 0.75, 0.25, 0], ["P", "2c", 0.25, 0.25, 0.839], ["O", "2b", 0.75, 0.25, 0.5]], "relaxed_in": "r²SCAN", "starting_structure": "a calculated one from the Open Quantum Materials Database"}, "ground_state": {"method": "r²SCAN", "program": "dft", "energy_above_hull_meV_per_atom": 44, "magnetic_order": "none"}, "notes_on_the_results": {"notes": ["The parameters are for atoms at rest. Velocities are for the γ ray of 73 keV. The splitting has the sign of eQVzz, for the ground level's tabulated quadrupole moment Q of +751 mb (Stone, IAEA, INDC(NDS)-0833, 2021).", "At Ir, a coarser mesh of k-points changes the quadrupole splitting by 0.05 mm/s.", "By Löwdin's projections in the DFT code, Ir's d orbitals hold 8.07 electrons, and dxy + dx²−y² − (dxz + dyz)/2 − dz² is −0.19, with z along the axis of Vzz. These counts move charge from anions to cations, so they compare only between sites with like neighbours, and to about 0.03 electron. A positive imbalance makes Vzz more positive, but uneven p orbitals, which aren't counted, often outweigh it.", "The isomer shift is against Ir metal, from the density at the nucleus by a straight line that is fitted to the measured shifts of 7 sites. So few sites make the known error itself unsure, and five of them are complex ions, which we calculated in salts of our own choice."]}, "run_times": {"this_property": ["r²SCAN single point with electric field gradients (8 atoms, 3,150 k-points): 58 s on 4 vCPUs (Intel Xeon).", "r²SCAN single point with electric field gradients on a coarser k-mesh as a check (8 atoms, 1,440 k-points): 36 s on 4 vCPUs (Intel Xeon).", "r²SCAN single point (8 atoms, 726 k-points): 9 s on 4 vCPUs (AMD EPYC).", "Together these used 6.9 vCPU-minutes."]}}